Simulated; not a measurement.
{"formula": "YRu2Si2", "space_group": "I4/mmm", "property": "Bader charges", "method": {"name": "r²SCAN, with Bader's analysis of the density", "program": "our DFT code", "known_error": "In our tests on over 100 crystals, our DFT code's and VASP's mean charges of an element differed by 0.01 e in the median, and by about 0.3 e at most, in perchlorates, where our DFT code's match a calculation with all the electrons."}, "notes": ["A Bader charge is not an oxidation state: in a salt it's usually smaller, and in an alloy it also counts how the atoms share the space.", "Our own script averages the atoms' charges, and gives any maximum of the density on a bond between two like atoms of a non-metal or metalloid to those atoms.", "Electrons between the atoms, as in an electride, count as an atom's unless the density has a maximum there."], "structure": {"cell": {"a": 4.166, "c": 9.534}, "sites": [["Y", "2a", 0, 0, 0], ["Ru", "4d", 0, 0.5, 0.25], ["Si", "4e", 0, 0, 0.3671]], "relaxed_in": "r²SCAN", "starting_structure": "a calculated one from the Materials Project"}, "values": {"mean_charges_e": {"Y": 1.81, "Ru": -1.15, "Si": 0.25}, "mean_basin_volumes_Å3": {"Y": 14.7, "Ru": 19.8, "Si": 14.2}}, "ground_state": {"method": "r²SCAN", "program": "our DFT code", "energy_above_hull_meV_per_atom": 0, "magnetic_order": "none"}, "run_times": {"this_property": ["Our DFT code, r²SCAN single point with Bader charges (5 atoms, 1,152 k-points): 12 s on 4 vCPUs (AMD EPYC)."]}}